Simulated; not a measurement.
{"formula": "Pu2Si2O7", "space_group": "C2/m", "property": "relaxed structure and formation energy", "method": {"name": "r²SCAN+U (U = 1 eV on Pu)", "program": "dft", "known_error": "On 18 oxides and halides of Np and Pu in our tests, each left out of the fit of its elements' energies, it missed measured formation enthalpies by 0.04 eV per atom on average, but, partly against estimated enthalpies, it put some halides 0.05 to 0.27 too low."}, "notes": ["A learned potential took the relaxation's first steps, and DFT finished it. No distortion of lower symmetry was looked for, except any that an order of spins or orbitals brings, so the crystal may be unstable against one.", "The values with spin–orbit coupling rest on a further run, with no atom moved and the spins started along c. All the others leave it out.", "The hull is built from a list of measured and predicted phases of these elements, in the same method. Most of those were relaxed by a learned potential and then loosely by DFT, which in a few left the potential's cell as it was.", "The energies of the metals with a U, and of O₂, F₂ and Cl₂, each have a shift that is fitted to measured formation enthalpies.", "The density takes Pu's mass number as 244.", "A label such as O1 counts that element's sites, in the structure's order.", "The formation energy is relative to Pu's fitted energy, diamond Si and O₂'s fitted energy.", "The moments on plutonium are the spins alone, without the orbital moment, which opposes the spin and is usually as large or larger. The real moments on plutonium, and their order, may be quite different, or they may vanish. With five 5f electrons plutonium's real moment is about 1 μB at most, and with six it is zero, so a larger spin here doesn't mean a larger real moment.", "Plutonium has no stable isotope, so this crystal is radioactive.", "Its gap is called direct or indirect in the zone of the magnetic cell, which is twice as large as the crystal's primitive cell and folds its bands.", "The formation energy isn't corrected for spin–orbit coupling.", "In our tests on NpO₂ and PuO₂, the gap in r²SCAN+U was 0.9 to 1.4 eV too narrow (against the measured gaps in McCleskey et al., J. Appl. Phys. 113, 013515, 2013).", "With spin–orbit coupling a gap in r²SCAN+U is usually too narrow, so it needn't be nearer the real one than the gap without.", "r²SCAN+U can choose the wrong magnetic order, or give one to a crystal that really has none."], "caution": "Some of these results are doubtful; see the notes after them.", "values": {"formation_energy_eV_per_atom": -3.366, "energy_above_hull_meV_per_atom": 30, "band_gap_eV": 1.89, "gap_is_direct": false, "least_direct_gap_eV": 1.9, "density_g_per_cm3": 7.01, "volume_Å3_per_atom": 14.13, "magnetic_order": "antiferromagnetic", "kind_of_order_is_decided_in_this_method": true, "net_moment_μB_per_formula_unit": 0.0, "band_gap_with_spin_orbit_eV": 1.7, "dimensions_of_bonding": 3, "is_polar": false, "nearest_neighbours_Å": {"Si–O": 1.63, "Pu–O": 2.36}, "neighbours": {"Pu": "6 O (4 at 2.36 and 2 at 2.42 Å)", "Si": "4 O (3 at 1.63 and 1 at 1.64 Å) [SiO₄ tetrahedron]", "O1": "2 Si at 1.64 Å (180° apart)", "O2": "1 Si at 1.63 Å and 2 Pu at 2.36 Å", "O3": "1 Si at 1.63 Å and 2 Pu at 2.36 and 2.42 Å"}, "shortest_distances_of_other_pairs_Å": {"Si–Si": 3.28, "Pu–Si": 3.61, "Pu–Pu": 3.62}, "lowest_mixture_of_other_formulas": [{"formula": "Pu2SiO5", "space_group": "C2/c", "share_of_atoms": 0.727, "formation_energy_eV_per_atom": -3.453, "structure_is_by_analogy": true}, {"formula": "SiO2", "space_group": "P3_221", "share_of_atoms": 0.273, "formation_energy_eV_per_atom": -3.12, "structure_is_from": "the Materials Project"}], "energy_above_that_mixture_meV_per_atom": -4}, "structure": {"cell": {"a": 7.197, "b": 9.25, "c": 4.755, "beta": 100.78}, "sites": [["Pu", "4g", 0, 0.3041, 0], ["Si", "4i", 0.2118, 0, 0.4183], ["O", "2c", 0, 0, 0.5], ["O", "4i", 0.3651, 0, 0.7165], ["O", "8j", 0.2351, 0.1449, 0.2332]], "relaxed_in": "r²SCAN+U (U = 1 eV on Pu)", "before_relaxation": {"source": "a calculated one from the Alexandria database", "space_group": "C2/m", "cell": {"a": 7.084, "b": 9.345, "c": 4.833, "beta": 101.49}, "sites": [["Pu", "4g", 0, 0.3076, 0], ["Si", "4i", 0.2134, 0, 0.414], ["O", "2c", 0, 0, 0.5], ["O", "4i", 0.3732, 0, 0.7121], ["O", "8j", 0.2339, 0.1452, 0.2285]]}}, "notes_on_the_results": {"notes": ["Through its 6 O, Pu shares edges with 3 Pu, and corners with 6 Si. Through its 4 O, Si shares corners with 6 Pu and 1 Si (Si–O–Si 180°).", "The crystal lies 30 meV per atom above another structure of this formula, one built by analogy in space group P2_1/m. That structure has a formation energy of −3.396 eV per atom and 14.1 Å³ per atom, and is listed with 22 atoms in its primitive cell. On its own mesh of k-points, that structure's gap is 2.0 eV in r²SCAN+U (a full calculation may find another magnetic order, and a gap that differs by about 1 eV).", "Occupations of the f shells' natural orbitals, out of 1 for each spin, with U = 1 eV on Pu: Pu, majority 0.99 × 5, 0.06 × 2 and minority 0.04 × 2, 0.03, 0.02 × 2, 0.01, 0.00. These 5f orbitals are found without spin–orbit coupling, which would mix them, so the real states are combinations of them.", "The electrons with a U may settle in several states, and this is the lowest that a search found in this cell."]}, "run_times": {"relaxation_and_ground_state": ["The learned potential PET-OMat, first guess at the structure, which DFT may not use (11 atoms): 9 s on 4 vCPUs (AMD EPYC).", "r²SCAN+U single point, 13 runs (spin-polarised): from 24 s (22 atoms, 18 k-points, light settings) to 88 s (11 atoms, 75 k-points, light settings) on 4 vCPUs (Intel Xeon), summing to 12 min.", "r²SCAN+U single point, 10 runs (spin-polarised): from 8 s (22 atoms, 45 k-points, light settings) to 47 s (11 atoms, 256 k-points) on 16 vCPUs, summing to 4.3 min.", "r²SCAN+U search for the lowest filling of the orbitals, 2 runs (spin-polarised, light settings): 38 s (22 atoms, 2×2×2 k-mesh) and 90 s (11 atoms, 16 k-points) on 4 vCPUs (Intel Xeon).", "r²SCAN+U relaxation (11 atoms, 75 k-points, spin-polarised, 8 steps): 62 s on 16 vCPUs (Intel Xeon).", "r²SCAN+U single point with band energies, 3 runs (22 atoms, spin-polarised): from 9 s (24 k-points, bands at 12 k-points) to 70 s (128 k-points, bands at 75 k-points) on 16 vCPUs, summing to 2.3 min.", "r²SCAN+U+SOC single point with band energies, 2 runs (22 atoms, 24 k-points): 3.8 min (bands at 12 k-points) and 12 min (with a search for the band edges over many further k-points) on 16 vCPUs (Intel Xeon).", "Together these used 7.1 vCPU-hours."]}}